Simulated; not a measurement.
{"film": "amorphous InGaZnO₄", "defect": "an oxygen vacancy", "method": "Plane-wave PAW DFT in VASP 6.6.1, with the potentials In_d, Ga_d_GW, Zn, O and H, at 450 eV, in a periodic amorphous cell of about 72 metal atoms, made self-consistent at the one k-point (¼, ¼, ¼). Each run begins with a rough one in PBEsol, which in a charged cell gives a BRMIX warning, as it starts from neutral atoms. Every run is a single point at a structure that r²SCAN relaxed in our DFT code, in a cell that a learned potential had quenched. A defect's structure is a minimum from a search about one site. It needn't be the lowest there, nor its charge the stable one. The cell has one defect for about 100 O, and a uniform background cancels any charge. Its O are matched to the perfect film's by the least movement, which also names any vacant site, and a distance from the defect is from the nearest of that site and its H. r²SCAN and LAK are meta-GGAs, and HSE06 is a screened hybrid. A shift is a core electron's binding energy, as XPS sees it, less its element's mean in the perfect cell. An initial-state shift has no hole, and is that of the depth of r²SCAN's 1s level, for the metals too. A shift with the hole comes from the cost in total energy of taking an electron from one atom's O 1s, In 3d, Ga 2p or Zn 2p shell and out of the cell, while the valence electrons relax, without spin, and the atoms and the other core electrons are held. That cost less the 1s level's depth is set against its mean over eight O, or two atoms of that metal, drawn at random from the perfect cell, and the difference is added to the initial-state shift. A defect's cell is aligned with the perfect one on the levels of the half of the atoms that lie furthest from the defect. The atoms described are any hydroxyl's O, the nearest metal to any H on metal and, where electrons are trapped, the nearby metal or pair of metals whose spheres gain most s electrons in r²SCAN. Beside an H, those must also match the metals that hold the electrons in our DFT code. If that leaves no O or no metal, the most changed one is added, which is that within 4 Å whose 1s level the defect moves most, up or down. In, Ga and Zn count as bonded to O within 2.65, 2.35 and 2.5 Å, and to H within 2.45, 2.2 and 2.25, and H to O within 1.3.", "film's_making": "The film is modelled by 8 cubic, periodic and stoichiometric cells of 168 atoms, with no surface and no hydrogen of their own. A learned potential cooled each from a melt, at 10 K/ps from 1,900 to 700 K, at no pressure. r²SCAN relaxed the cells to zero pressure, though a cube keeps a shear stress of about 1 GPa, and aged them: it put a vacancy (neutral, and +2) or a proton at each O, or a hydride beside each metal atom, relaxed, undid that and relaxed again, and kept any form that was over 0.04 eV lower with no O–O or metal–metal bond. A wider search can still find lower ones. A sputtered or ALD film isn't made so, and its structure may differ.", "known_errors": "An initial-state shift can have the wrong sign beside a defect: in our first 450 or so defects, r²SCAN's hole added 0.4 to 1.0 eV at a hydroxyl, and took 0.3 to 1.0 eV from a metal with trapped electrons, 0.2 ± 0.1 from a hydride's metal and 0.1 ± 0.2 from an O beside a vacancy. Beside a charged defect that was alone, with no free carriers, the shifts would be roughly 0.2 eV higher for each positive charge and lower for each negative one, which can be 100% of them, and that isn't added. The few drawn atoms leave the zero of the shifts with a hole unsure by about 0.04 eV, or 8% of a shift of 0.5 eV. In five defects' cells, a cutoff of 600 eV or four k-points moved r²SCAN's shifts by at most 0.01 eV, or 2% of their mean size. Between gases, such shifts were within about 5% of those of PySCF with all electrons, though each metal had only two or three gases. No larger cell was tried, and no second code has repeated a film.", "lab_check": "Against hydroxyls' measured O 1s shifts in eight crystalline hydroxides and oxyhydroxides, r²SCAN's were 14% (0.16 eV) off on average, mostly too small, which passes our bar of 25%. LAK's and HSE06's were 12% off. In amorphous InGaZnO₄, ZnGa₂O₄ and ZnAl₂O₄, seven separations of O 1s from a metal's line, less the same in that metal's own oxide, were 92% (0.23 eV) off in r²SCAN, which misses that bar, though the sources themselves scatter by 0.1 to 0.3 eV. The shifts of metal–metal bonds in GaSe and InSe had the right sign and were 33% too small, but are too few for a test. No shift at a vacancy or a hydride was checked.", "series": "XPS shifts: oxygen vacancies in amorphous InGaZnO₄", "cell": {"name": "cell 7, site 140", "atoms_with_no_defect": "In24 Ga24 Zn24 O96", "side_Å": 12.85, "film's_density_g/cm³": 5.84}, "charge": "+2", "metals_about_the_vacant_site_in_the_perfect_film": "In2Ga", "atoms_within_4_Å_of_the_defect_or_described_below,_by_their_numbers_in_this_cell,_xyz_in_Å": "the vacant site: 0.00 0.00 0.00; In 19: -1.34 -1.35 1.32; O 143: 0.77 -1.94 1.39; O 150: -1.74 -2.25 -0.52; O 122: -2.02 2.10 0.13; Ga 27: 2.41 -1.03 1.30; In 13: -1.14 2.17 -1.79; O 76: 0.92 2.29 -2.04; O 102: 2.63 0.71 1.70; O 166: 2.98 -1.12 -0.47; O 153: 1.32 2.88 0.69; O 72: -1.38 0.45 -2.92; O 139: -1.19 -0.30 3.07; O 158: 0.58 -2.10 -2.89; Ga 33: -3.53 1.01 0.15; O 165: -3.41 -0.44 1.35; Ga 32: -0.07 -0.56 -3.71; Ga 45: 3.12 2.28 0.67; O 146: -3.66 0.01 -1.42; Ga 37: -3.23 -1.78 -1.54", "atoms": [{"line": "O 1s of atom 139", "is": "the most changed O within 4 Å", "neighbours_(and_how_many_O_each_metal_has)": "Zn at 1.86 Å (3 O), In at 2.04 Å (5 O), In at 2.10 Å (5 O)", "from_the_defect_Å": 3.3, "in_the_perfect_film": "Zn at 1.95 Å (5 O), In at 2.07 Å (5 O), In at 2.08 Å (6 O)", "moved_from_there_Å": 0.18, "initial-state_shift_in_r²SCAN_eV": 0.03, "of_which_the_change_from_the_perfect_film_eV": 0.65, "shift_with_the_hole_eV": {"r²SCAN": -0.14, "LAK": -0.15, "HSE06": -0.13}}, {"line": "In 3d of atom 19", "is": "the most changed metal within 4 Å", "neighbours": "O at 2.04, 2.07, 2.08, 2.19 and 2.27 Å; nearest metal Ga at 2.92 Å", "from_the_defect_Å": 2.31, "in_the_perfect_film": "O at 2.08, 2.11, 2.13, 2.14, 2.29 and 2.45 Å; nearest metal Ga at 2.98 Å", "moved_from_there_Å": 0.22, "initial-state_shift_in_r²SCAN_eV": 0.04, "of_which_the_change_from_the_perfect_film_eV": 0.54, "shift_with_the_hole_eV": {"r²SCAN": 0.09, "LAK": 0.08, "HSE06": 0.09}}], "other_atoms_within_4_Å": {"columns": "the atom (and its neighbours), its distance from the defect in Å, its initial-state shift in r²SCAN, and the change in that from the perfect film, in eV", "rows": ["O 143 (InGa2, was InGa2Zn) 2.51 0.58 0.04", "O 150 (InGa2) 2.89 0.22 0.47", "O 122 (InGa2) 2.91 0.14 0.14", "Ga 27 (4 O) 2.92 0.07 0.10", "In 13 (5 O, was 4 O) 3.04 -0.03 0.12", "O 76 (In3) 3.20 -0.48 0.05", "O 102 (InGa2) 3.21 -0.01 -0.01", "O 166 (In2Ga) 3.22 0.09 -0.02", "O 153 (In2Ga) 3.24 -0.47 -0.17", "O 72 (InGaZn) 3.27 -0.54 0.00", "O 158 (InGaZn) 3.62 -0.01 0.23", "Ga 33 (4 O) 3.68 0.13 0.05", "O 165 (In2GaZn) 3.70 0.49 0.11", "Ga 32 (4 O) 3.75 -0.36 0.09", "Ga 45 (5 O) 3.92 0.01 -0.04", "O 146 (Ga2Zn) 3.92 -0.16 0.07", "Ga 37 (4 O) 3.99 -0.21 0.26"]}, "initial-state_shifts_in_r²SCAN_of_the_cell's_95_O": {"mean_change_from_the_perfect_film_of_the_12_within_4_Å_eV": 0.13, "greatest_eV": {"here": 0.81, "at_the_same_sites_in_the_perfect_film": 0.81}, "number_over_+0.8_eV": {"here": 1, "at_the_same_sites_in_the_perfect_film": 1}}, "rough_addition_to_the_shifts_beside_the_defect_if_it_were_alone,_with_no_background_or_free_carriers,_as_a_point_charge_in_the_film's_calculated_static_permittivity_eV": 0.4, "mean_seconds_for_one_hole_on_16_vCPUs,_with_the_last_two_starting_from_r²SCAN's_orbitals": {"the start in PBEsol": 300, "r²SCAN": 537, "LAK": 638, "HSE06": 3141}, "run_times": ["r²SCAN ground state, with core levels and field gradients, in VASP, 2 runs (167 to 168 atoms): 541 to 560 s each on 16 vCPUs (AMD EPYC, Intel Xeon).", "single points with a core hole in r²SCAN, then LAK, then HSE06, in VASP, 2 runs (167 atoms): 4,380 to 4,858 s each on 16 vCPUs (AMD EPYC).", "LAK ground state, with core levels and field gradients, in VASP (167 atoms): 555 s on 16 vCPUs (Intel Xeon).", "HSE06 ground state, with core levels and field gradients, in VASP (167 atoms): 3,835 s on 16 vCPUs (AMD EPYC)."]}